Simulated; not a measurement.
{"formula": "Zn2AlO2N", "space_group": "Cmc2_1", "property": "spin–orbit splittings at the band edges", "method": {"name": "r²SCAN with spin–orbit coupling", "program": "dft", "known_error": "In our tests on 11 semiconductors with no atom heavier than tellurium, r²SCAN's split-off energies were typically 5% under the measured ones (in Carrier and Wei, arXiv:cond-mat/0403409), while its gaps are usually too narrow, and its spin splittings have had only one test against measurement (Sakano et al., arXiv:1205.3005)."}, "notes": ["The bands, and so the gap, were made self-consistent with spin–orbit coupling, with no atom moved.", "Coordinates of k are in the reciprocal axes of the conventional cell.", "The remaining notes are on the crystal's structure and ground state.", "The gap of an oxide of Zn, Cd, In or tetravalent Sn in r²SCAN is often half the real one."], "values": {"r²SCAN_gap_without_the_coupling_eV": 2.3, "r²SCAN_gap_with_the_coupling_eV": 2.29, "valence_top_at": "near k = (0, 0.06, 0)", "conduction_bottom_at": "Γ", "valence_spin_splitting_meV": 2, "conduction_spin_splitting_meV": 0, "conduction_spin_splitting_coefficient_α_eV_Å": "under 0.05"}, "structure": {"cell": {"a": 9.463, "b": 5.531, "c": 5.169}, "sites": [["Zn", "8b", 0.1594, 0.1751, 0], ["Al", "4a", 0, 0.3406, 0.4963], ["O", "8b", 0.1551, 0.1761, 0.6045], ["N", "4a", 0, 0.3548, 0.1405]], "relaxed_in": "r²SCAN", "starting_structure": "a calculated one from the Alexandria database"}, "ground_state": {"method": "r²SCAN", "program": "dft", "energy_above_hull_meV_per_atom": 10, "magnetic_order": "none"}, "notes_on_the_results": {"notes": ["Without the coupling, neither edge is a threefold level that lies clear of the other bands, so no split-off energy is given.", "Spins at the valence edge: the band's two branches lie 1.5 meV apart. The edge lies 0.063 Å⁻¹ from Γ, where time reversal makes them meet, and 5.1 meV higher than the band there. That is more than the splitting, so the edge has been moved by something else, and no linear coefficient describes it.", "Spins at the conduction edge: the band's two branches lie within 1 meV of each other. Near Γ they have no splitting that is linear in k, or one with a coefficient under 0.05 eV Å."]}, "run_times": {"this_property": ["r²SCAN+SOC single point with band energies (12 atoms, 72 k-points, with a search for the band edges over many further k-points): 20 s on 16 vCPUs (AMD EPYC)."]}}